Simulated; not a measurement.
{"formula": "Na4FeSbO6", "space_group": "C2", "property": "refractive index and optical absorption", "method": {"name": "r²SCAN+U by independent particles, moved to HSE06's gap, without excitons, local fields, phonons or spin–orbit coupling", "program": "dft", "known_error": "We have no test on magnets, and in our tests on 54 other crystals with direct gaps over 1.2 eV, it missed the refractive index measured below the gap by 3% on average."}, "notes": ["In a magnet one shift for all transitions is crude, and those within an ion's own shell, which colour many such crystals, are missing. If p, d or f levels of Sb form a band edge, spin–orbit coupling mixes them, which can brighten a weak or forbidden transition, though not one that parity forbids, and can shrink the spread between polarisations.", "The onsets share the error of HSE06's gap. In our tests on 44 magnetic insulators of 3d metals, HSE06 missed the measured gap, mostly an edge of absorption, by 0.7 eV on average, and was usually too wide.", "The remaining notes are on the crystal's structure and ground state.", "In our tests on oxides, the gap in r²SCAN with a U missed measured ones by 0.5 eV on average, and was about as often too wide as too narrow.", "r²SCAN+U can choose the wrong magnetic order, or give one to a crystal that really has none."], "values": {"refractive_index_at_long_wavelengths": 1.82, "electronic_permittivity": 3.31, "refractive_index_at_589_nm": 1.86, "refractive_index_at_589_nm_by_polarisation": {"perpendicular to the ab plane": 1.8, "at 5° from b": 1.89, "at 5° from a": 1.9}, "birefringence_at_long_wavelengths": 0.081, "birefringence_at_589_nm": 0.095, "abbe_number": 25, "onset_of_direct_absorption_at_1_per_μm_eV": 3.94, "onset_above_band_gap_eV": 0.23, "onset_of_direct_absorption_at_10_per_μm_eV": 4.68, "direct_absorption_at_589_nm_per_μm": 0, "efficiency_of_an_ideal_solar_cell_0.5_μm_thick_by_direct_absorption_percent": 0.1}, "structure": {"cell": {"a": 5.424, "b": 9.38, "c": 5.696, "beta": 108.94}, "sites": [["Na", "2a", 0, 0, 0], ["Na", "2a", 0, 0.3158, 0], ["Na", "2a", 0, 0.6643, 0], ["Na", "2b", 0, 0.1589, 0.5], ["Fe", "2b", 0, 0.8269, 0.5], ["Sb", "2b", 0, 0.4918, 0.5], ["O", "4c", 0.199, 0.6548, 0.7086], ["O", "4c", 0.2496, 0.8469, 0.2914], ["O", "4c", 0.2369, 0.475, 0.293]], "relaxed_in": "r²SCAN+U (U = 2.5 eV on Fe)", "starting_structure": "a guess, made by putting other elements into another crystal's structure, and relaxing or resizing it with learned potentials"}, "ground_state": {"method": "r²SCAN+U", "program": "dft", "energy_above_hull_meV_per_atom": 0, "magnetic_order": "antiferromagnetic"}, "notes_on_the_results": {"notes": ["Every transition is moved up by 1.02 eV, which makes the least direct gap 3.79 eV, as in HSE06. The band gap in HSE06 is 3.72 eV, and without phonons nothing is absorbed between the two.", "The transition across r²SCAN+U's least direct gap is forbidden or nearly so: its Kane energy 2|p|²/m is under 0.01 eV. The first transition at that point whose mean Kane energy is 1 eV or more lies 1.81 eV higher.", "Some polarisation reaches 1 per μm at 3.92 eV, and at 4.05 eV all of them do, a spread of 0.13 eV. The first polarisation lies at 35° from a and the last at 19° from c, 79° apart.", "Up to 11 eV, the mean ε₂, smoothed by 0.1 eV, has 5 peaks, of which the lowest in energy and the most prominent are 0.33 at 4.1 eV, 2.2 at 4.9 eV, 3.9 at 5.6 eV and 3.7 at 10.3 eV."]}, "run_times": {"this_property": ["HSE06 single point with band energies (24 atoms, 32 k-points, bands at 6 k-points, spin-polarised): 49 s on 16 vCPUs (AMD EPYC).", "r²SCAN+U single point with independent-particle optics (24 atoms, 144 k-points, 36-point k-mesh for the optics, 177 bands, k·p interpolation between the k-points, spin-polarised): 59 s on 16 vCPUs (AMD EPYC).", "r²SCAN+U single point with independent-particle optics (24 atoms, 144 k-points, 1 k-point for the optics, 46 empty bands, spin-polarised): 84 s on 16 vCPUs (Intel Xeon).", "Together these used 51 vCPU-minutes."]}}